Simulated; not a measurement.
{"formula": "TiNbIrPt", "space_group": "Pmmm", "property": "plasma frequency and Fermi velocity", "method": {"name": "r²SCAN", "program": "The DFT code and BoltzTraP2 26.3.1", "known_error": "In our tests on 28 metals, its plasma frequencies missed the measured ones by 13% in the median and were mostly too high, most of all in the magnets Fe and FeSn, at 1.7 and 2.6 times the measured."}, "notes": ["BoltzTraP2 interpolated the bands from 1305 irreducible k-points. The sums over the Fermi surface are at 300 K, without spin–orbit coupling. The plasma frequency is Drude's, unscreened. All electrons are taken to have one mean free path λ, which isn't calculated. Correlations that make electrons heavier are left out."], "structure": {"cell": {"a": 3.873, "b": 3.949, "c": 4.062}, "sites": [["Ti", "1a", 0, 0, 0], ["Nb", "1g", 0, 0.5, 0.5], ["Ir", "1d", 0.5, 0, 0.5], ["Pt", "1f", 0.5, 0.5, 0]], "relaxed_in": "r²SCAN", "starting_structure": "a calculated one from the Alexandria database"}, "values": {"plasma_frequency_eV": 6.57, "rms_fermi_velocity_1e5_m_per_s": 5.32, "resistivity_times_mean_free_path_1e-16_ohm_m2": 6.63, "lowest_plasma_frequency_eV": 6.13, "highest_plasma_frequency_eV": 7.05, "resistivity_times_mean_free_path_along_best_axis_1e-16_ohm_m2": 6.26, "resistivity_times_mean_free_path_along_worst_axis_1e-16_ohm_m2": 6.88}, "ground_state": {"method": "r²SCAN", "program": "dft", "energy_above_hull_meV_per_atom": 84, "magnetic_order": "none"}, "notes_on_the_results": {"notes": ["The plasma frequency is 7.05 eV along a, 6.50 along b and 6.13 along c, with a root mean square of 6.57. On their own k-mesh, these sums have 0.91 states per eV and atom at the Fermi level.", "The resistivity times λ is 6.26 × 10⁻¹⁶ Ω m² along a, 6.77 along b and 6.88 along c, with a harmonic mean of 6.63."]}, "run_times": {"this_property": ["r²SCAN single point with band energies, 4 runs (4 atoms, 686 k-points): from 14 s (bands at 205 k-points) to 20 s (bands at 320 k-points) on 4 vCPUs (Intel Xeon), summing to 68 s.", "r²SCAN single point with band energies (4 atoms, 686 k-points, bands at 1,305 k-points): 9 s on 16 vCPUs (AMD EPYC).", "BoltzTraP2, band interpolation and Boltzmann transport, 3 runs (4 atoms, 6 bands): from 10 s (205 irreducible k-points) to 18 s (1,305 irreducible k-points) on 4 vCPUs (Intel Xeon), summing to 40 s.", "Together these used 9.6 vCPU-minutes."]}}